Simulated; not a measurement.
{"material": "TiC on InGaAs₂(001)", "family": "semiconductors under one contact", "design": {"semiconductor": "InGaAs2", "face": "(001)", "contact": "TiC"}, "name": "TiC on InGaAs₂(001)", "semiconductor": "InGaAs2", "semiconductor_face": "(001)", "contact": "TiC", "contact_structure": "rock salt", "contact_space_group": "Fm-3m", "spin": "none, so any magnetic order is left out", "terminating_element": null, "segregated_element": null, "method": "Periodic cells of alternating semiconductor and contact, each with two interfaces and its own orientation of the contact, which takes the strain. The learned potential PET-MAD chose each cell's endings and arrangement. Our DFT code then relaxed all but the semiconductor's middle in r²SCAN (PAW, 480 eV). A barrier joins r²SCAN's Fermi level to the bulk's HSE06 band edges through the electrostatic potential in that middle, with spin–orbit coupling in the valence edge. It and the interface energy are means of the cell's two interfaces. The interface energy is against the bulk semiconductor and the strained contact, whose strain energy is the learned potential's, at the chemical potentials given, which are in the middle of any range that is left free, and against the pure element for any added atoms. That with no reservoir has each cell at the potentials that favour it least, of those that the two crystals allow with the difference between the two mixed elements held as given. A relaxation has settled once its forces are under 0.12 eV/Å and the next step promises under 0.03 eV, or once they are under 0.35 eV/Å and two steps have gained under 0.03 eV.", "check_against_measurements": {"summary": "The calculated electron barriers were compared with 84 published values, for cleanly laid metals and a few silicides on 16 semiconductors, and their difference between two semiconductors under one contact was 0.42 eV off (root mean square), or 0.38 eV without two partly finished cases. Diamond, SiC, GaN and ZnO were then set aside, as their barriers had been 0.6 to 1.2 eV off in separate checks of changing the contact, and on the other eleven it was 0.30 eV off, against 0.58 eV for predicting none, with barriers that were 0.16 eV too low on average, and nearly 0.4 eV on ZnS, ZnTe and CdTe. The difference between two contacts on one III–V crystal was worse than predicting none, and so was that between two nitrides or other such compounds on Si or Ge. On Ge, counting a later comparison, six of the seven contacts that were calculated under 0.35 eV measure 0.49 to 0.60. The ordered alloys, InAs, GaSb, AlSb, AlP, BP, BAs, BeTe, CdSe, the polar faces of CdS, compound contacts on any of these but Si and Ge, hole barriers, interface energies and the effect of changing the face are unchecked.", "properties": {"electron barrier": {"bar": "missed, with an error in a change of 0.42 eV, against a bar of 0.40 and 1.50 for predicting no change, once two partly finished cases are counted", "least_change_taken_as_resolved": "0.45 eV"}}, "failed": {"a barrier's change between two contacts on one III–V crystal": "an error in a change of 0.22 eV, against a bar of 0.40 and 0.17 for predicting no change", "a barrier's change between two nitrides or other such compounds on Si or Ge": "an error in a change of 0.36 eV, against a bar of 0.40 and 0.26 for predicting no change"}}, "notes": ["arsenic's chemical potential is against its layers as r²SCAN relaxed them, which lie much further apart than in grey arsenic", "every interface is clean and at 0 K; the search lets the outer 3 to 4 Å of each crystal mix, which for a reactive metal can take up most or all of the contact, as that may be only 11 Å thick", "the search is short and can miss the lowest arrangement, and the barriers have no image lowering or band bending", "the k-mesh is shifted to leave out the zone's centre, so states at a band's very edge aren't sampled; a negative barrier means that the Fermi level lies in the band, and its size is rough", "VASP supplied the band edges' small steps from the k-mesh to the true extrema, and the spin–orbit shift", "the two mixed elements' chemical potentials differ as the energies of formation of InAs and GaAs do, or as nearly as the contact allows", "InGaAs₂ is an ordered crystal, which stands for the alloy with equal parts"], "caution": "Some of these results are doubtful; see the notes after them.", "electron_barrier_eV": -0.01, "hole_barrier_eV": 0.53, "hse06_band_gap_eV": 0.52, "interface_energy_J_per_m2": 0.79, "interface_energy_with_no_reservoir_J_per_m2": 1.91, "values_are": "means over the cells", "cells_without_a_result": 0, "barrier_standard_error_eV": 0.13, "barrier_standard_error_is": "from the difference between a cell's two interfaces", "chemical_potentials_against_the_elements_eV": {"In": -0.36, "Ga": -0.49, "As": -0.36, "Ti": -1.04, "C": -1.04}, "cells": [{"contact_face": "(100)", "contact_strains_percent": [1.2, 1.2], "area_angstrom2": 86.3, "formula": "C55As45Ga20In20Ti63", "electron_barrier_eV": 0.03, "hole_barrier_eV": 0.49, "interface_energy_J_per_m2": 1.03, "rough_electron_barriers_at_the_semiconductors_upper_and_lower_faces_from_the_field_in_its_middle_eV": [-0.15, 0.2], "k_mesh": [4, 4, 1], "largest_force_eV_per_angstrom": 0.091, "relaxation_settled": true, "thickest_mixed_layer_angstrom": 0.0, "contact_atoms": 118, "contact_atoms_over_3.6_angstrom_from_the_semiconductors": 83, "structure_from_the_learned_potential": {"lattice_angstrom": [[4.154, 8.308, 0.0], [-8.308, 4.154, 0.0], [-4.837, -0.268, 39.464]], "species": ["Ti", "Ti", "Ti", "C", "Ti", "Ti", "Ti", "Ti", "C", "Ti", "Ti", "C", "C", "C", "C", "C", "C", "C", "Ti", "Ti", "Ti", "Ti", "Ti", "Ti", "Ti", "Ti", "C", "C", "C", "C", "C", "Ti", "As", "As", "As", "As", "As", "In", "In", "In", "In", "In", "As", "As", "As", "As", "As", "Ga", "Ga", "Ga", "Ga", "Ga", "As", "As", "As", "As", "As", "In", "In", "In", "In", "In", "As", "As", "As", "As", "As", "Ga", "Ga", "Ga", "Ga", "Ga", "As", "As", "As", "As", "As", "In", "In", "In", "In", "In", "As", "As", "As", "As", "As", "Ga", "Ga", "Ga", "Ga", "Ga", "As", "As", "As", "As", "As", "In", "In", "In", "In", "In", "As", "As", "As", "As", "As", "Ga", "Ga", "Ga", "Ga", "Ga", "As", "As", "As", "As", "As", "C", "C", "C", "Ti", "C", "Ti", "Ti", "C", "Ti", "Ti", "Ti", "Ti", "Ti", "Ti", "C", "C", "C", "C", "C", "Ti", "C", "C", "Ti", "Ti", "C", "C", "Ti", "Ti", "Ti", "Ti", "Ti", "Ti", "Ti", "Ti", "Ti", "Ti", "Ti", "Ti", "Ti", "Ti", "Ti", "C", "C", "C", "C", "C", "C", "C", "C", "C", "Ti", "Ti", "Ti", "Ti", "Ti", "Ti", "Ti", "Ti", "Ti", "C", "C", "C", "C", "C", "C", "C", "C", "C", "Ti", "Ti", "Ti", "Ti", "Ti", "Ti", "Ti", "Ti", "Ti", "C", "C", "C", "C", "C", "C", "C", "C", "C"], "cartesian_positions_angstrom": [[-0.82, 9.006, -15.604], [-4.968, 7.618, -15.534], [-2.202, 6.236, -15.554], [4.028, 8.318, -15.493], [0.548, 4.854, -15.513], [-3.585, 10.411, -15.527], [-6.369, 4.836, -15.522], [-0.837, 2.085, -15.503], [-1.505, 11.06, -15.458], [1.968, 7.65, -15.503], [-3.577, 3.45, -15.486], [1.238, 9.687, -15.436], [-2.886, 8.302, -15.416], [2.631, 5.529, -15.4], [1.266, 2.789, -15.404], [-1.511, 4.188, -15.383], [-4.264, 5.559, -15.388], [-0.145, 6.936, -15.367], [4.044, 8.312, -13.398], [-1.538, 11.135, -13.41], [-2.929, 8.528, -13.397], [1.143, 2.601, -13.388], [-0.003, 7.032, -13.354], [2.766, 5.722, -13.368], [-2.814, 1.434, -13.353], [-4.314, 5.332, -13.36], [-3.573, 10.411, -13.363], [-6.313, 4.812, -13.335], [1.931, 7.658, -13.332], [-0.842, 2.064, -13.323], [-3.632, 3.417, -13.288], [-1.644, 3.957, -13.273], [0.529, 4.853, -12.462], [-4.909, 7.586, -12.406], [-0.875, 8.979, -12.099], [2.403, 7.937, -11.451], [-6.688, 4.559, -11.433], [-2.181, 5.705, -10.701], [-2.029, 2.462, -10.519], [-1.98, 10.495, -10.117], [1.978, 5.638, -9.997], [-6.167, 6.789, -9.888], [-0.236, 6.195, -8.75], [-0.119, 2.137, -8.648], [-4.127, 10.331, -8.626], [-3.966, 6.225, -8.656], [-3.997, 2.131, -8.664], [-4.159, 4.174, -7.272], [-4.054, 8.276, -7.236], [-0.013, 0.023, -7.311], [-0.09, 4.19, -7.265], [0.003, 8.295, -7.373], [-6.246, 4.161, -5.938], [2.078, 4.155, -5.962], [2.062, 8.292, -5.958], [-2.115, 4.157, -5.877], [-2.006, 8.313, -5.902], [-2.077, 10.385, -4.323], [-6.231, 6.231, -4.323], [2.077, 6.231, -4.323], [-2.077, 2.077, -4.323], [-2.077, 6.231, -4.323], [-4.154, 2.077, -2.726], [-4.154, 6.231, -2.726], [-4.154, 10.385, -2.726], [0.0, 2.077, -2.726], [0.0, 6.231, -2.726], [-4.154, 4.154, -1.363], [-4.154, 8.308, -1.363], [0.0, 0.0, -1.363], [0.0, 4.154, -1.363], [0.0, 8.308, -1.363], [-6.231, 4.154, 0.0], [2.077, 4.154, 0.0], [2.077, 8.308, 0.0], [-2.077, 4.154, 0.0], [-2.077, 8.308, 0.0], [-2.077, 10.385, 1.597], [-6.231, 6.231, 1.597], [2.077, 6.231, 1.597], [-2.077, 2.077, 1.597], [-2.077, 6.231, 1.597], [-4.154, 2.077, 3.195], [-4.154, 6.231, 3.195], [-4.154, 10.385, 3.195], [0.0, 2.077, 3.195], [0.0, 6.231, 3.195], [-4.154, 4.154, 4.557], [-4.154, 8.308, 4.557], [0.0, 0.0, 4.557], [0.0, 4.154, 4.557], [0.0, 8.308, 4.557], [-6.225, 4.158, 5.866], [2.082, 4.191, 5.954], [2.068, 8.333, 5.968], [-2.078, 4.083, 5.94], [-2.08, 8.296, 5.941], [-6.289, 6.212, 7.454], [-2.146, 6.17, 7.475], [-1.969, 10.425, 7.462], [2.112, 6.276, 7.583], [-2.113, 2.06, 7.65], [-0.092, 6.229, 9.094], [-3.987, 10.482, 9.105], [-4.249, 6.071, 9.104], [0.05, 1.901, 9.173], [-4.214, 2.256, 9.28], [-4.166, 8.261, 10.119], [0.058, 4.058, 10.305], [-0.274, 8.363, 10.366], [-7.591, 4.07, 10.72], [-4.856, 4.325, 10.892], [2.178, 4.936, 11.355], [-2.867, 7.353, 12.065], [-1.446, 3.256, 12.095], [1.366, 8.695, 12.183], [-1.541, 10.102, 12.415], [-4.285, 4.619, 13.061], [-4.276, 11.523, 13.166], [-7.031, 6.004, 13.218], [-3.594, 2.683, 13.209], [-5.675, 8.697, 13.24], [-6.393, 4.04, 13.243], [-0.722, 7.864, 13.246], [-0.121, 5.946, 13.259], [-0.631, 1.065, 13.247], [-2.174, 5.312, 13.269], [-3.748, 9.53, 13.283], [-5.084, 6.622, 13.301], [1.968, 6.571, 13.328], [0.651, 3.916, 13.338], [-3.572, 2.508, 15.258], [-0.838, 1.143, 15.301], [-3.564, 9.424, 15.306], [-0.814, 8.066, 15.304], [-2.21, 5.28, 15.323], [-4.279, 4.593, 15.376], [-4.944, 6.665, 15.334], [-6.338, 3.886, 15.34], [-4.266, 11.533, 15.386], [-0.125, 5.966, 15.408], [1.957, 6.682, 15.369], [0.552, 3.885, 15.378], [-7.05, 5.97, 15.416], [-1.498, 10.126, 15.407], [-5.663, 8.741, 15.428], [1.265, 8.755, 15.456], [-2.881, 7.366, 15.479], [-1.508, 3.202, 15.486], [0.582, 3.903, 17.548], [-4.977, 6.656, 17.538], [-2.201, 5.282, 17.537], [-0.797, 1.117, 17.538], [-6.347, 3.902, 17.523], [-3.595, 2.526, 17.535], [1.962, 6.66, 17.534], [-3.587, 9.454, 17.531], [-0.805, 8.048, 17.532], [1.264, 8.749, 17.492], [-4.27, 11.513, 17.508], [-1.501, 10.127, 17.484], [-0.124, 5.975, 17.527], [-5.655, 8.741, 17.524], [-2.888, 7.359, 17.497], [-1.512, 3.2, 17.507], [-7.042, 5.97, 17.526], [-4.273, 4.585, 17.505], [-7.042, 5.969, 19.69], [-4.274, 4.587, 19.686], [-1.506, 3.205, 19.686], [-4.269, 11.514, 19.681], [-1.503, 10.131, 19.672], [1.266, 8.744, 19.675], [-5.656, 8.745, 19.683], [-2.886, 7.359, 19.678], [-0.121, 5.975, 19.68], [1.959, 6.666, 19.682], [-3.579, 9.434, 19.675], [-0.812, 8.052, 19.669], [0.57, 3.891, 19.69], [-4.965, 6.66, 19.688], [-2.2, 5.276, 19.687], [-0.811, 1.126, 19.683], [-6.348, 3.895, 19.688], [-3.582, 2.512, 19.68], [-6.355, 3.885, 21.838], [-3.587, 2.504, 21.834], [-0.812, 1.11, 21.831], [-3.565, 9.44, 21.822], [-0.814, 8.051, 21.824], [1.959, 6.68, 21.819], [-4.95, 6.658, 21.821], [-2.195, 5.292, 21.837], [0.563, 3.9, 21.822], [-5.656, 8.732, 21.85], [-2.894, 7.351, 21.841], [-0.123, 5.964, 21.832], [-7.042, 5.967, 21.872], [-4.275, 4.587, 21.885], [-1.505, 3.197, 21.878], [-4.27, 11.513, 21.848], [-1.503, 10.132, 21.841], [1.271, 8.744, 21.84]]}, "structure_relaxed_in_r2scan": {"lattice_angstrom": [[4.154, 8.308, 0.0], [-8.308, 4.154, 0.0], [-4.841, -0.271, 39.449]], "species": ["Ti", "Ti", "Ti", "C", "Ti", "Ti", "Ti", "Ti", "C", "Ti", "Ti", "C", "C", "C", "C", "C", "C", "C", "Ti", "Ti", "Ti", "Ti", "Ti", "Ti", "Ti", "Ti", "C", "C", "C", "C", "C", "Ti", "As", "As", "As", "As", "As", "In", "In", "In", "In", "In", "As", "As", "As", "As", "As", "Ga", "Ga", "Ga", "Ga", "Ga", "As", "As", "As", "As", "As", "In", "In", "In", "In", "In", "As", "As", "As", "As", "As", "Ga", "Ga", "Ga", "Ga", "Ga", "As", "As", "As", "As", "As", "In", "In", "In", "In", "In", "As", "As", "As", "As", "As", "Ga", "Ga", "Ga", "Ga", "Ga", "As", "As", "As", "As", "As", "In", "In", "In", "In", "In", "As", "As", "As", "As", "As", "Ga", "Ga", "Ga", "Ga", "Ga", "As", "As", "As", "As", "As", "C", "C", "C", "Ti", "C", "Ti", "Ti", "C", "Ti", "Ti", "Ti", "Ti", "Ti", "Ti", "C", "C", "C", "C", "C", "Ti", "C", "C", "Ti", "Ti", "C", "C", "Ti", "Ti", "Ti", "Ti", "Ti", "Ti", "Ti", "Ti", "Ti", "Ti", "Ti", "Ti", "Ti", "Ti", "Ti", "C", "C", "C", "C", "C", "C", "C", "C", "C", "Ti", "Ti", "Ti", "Ti", "Ti", "Ti", "Ti", "Ti", "Ti", "C", "C", "C", "C", "C", "C", "C", "C", "C", "Ti", "Ti", "Ti", "Ti", "Ti", "Ti", "Ti", "Ti", "Ti", "C", "C", "C", "C", "C", "C", "C", "C", "C"], "cartesian_positions_angstrom": [[-0.818, 9.007, -15.609], [-4.967, 7.617, -15.532], [-2.201, 6.246, -15.558], [4.03, 8.323, -15.494], [0.551, 4.852, -15.515], [-3.577, 10.413, -15.531], [-6.37, 4.849, -15.516], [-0.818, 2.086, -15.519], [-1.505, 11.071, -15.464], [1.96, 7.657, -15.491], [-3.585, 3.452, -15.503], [1.242, 9.697, -15.438], [-2.882, 8.306, -15.415], [2.635, 5.544, -15.405], [1.262, 2.791, -15.392], [-1.512, 4.186, -15.385], [-4.268, 5.556, -15.387], [-0.145, 6.939, -15.362], [4.044, 8.318, -13.388], [-1.542, 11.141, -13.416], [-2.937, 8.511, -13.37], [1.138, 2.585, -13.361], [-0.01, 7.027, -13.326], [2.765, 5.727, -13.374], [-2.802, 1.432, -13.356], [-4.324, 5.339, -13.348], [-3.57, 10.4, -13.381], [-6.331, 4.809, -13.356], [1.934, 7.66, -13.329], [-0.837, 2.063, -13.344], [-3.62, 3.425, -13.301], [-1.639, 3.958, -13.27], [0.541, 4.844, -12.445], [-4.93, 7.594, -12.407], [-0.863, 9.022, -12.13], [2.371, 7.925, -11.434], [-6.596, 4.595, -11.424], [-2.216, 5.624, -10.743], [-2.021, 2.464, -10.508], [-1.997, 10.51, -10.122], [1.945, 5.61, -9.968], [-6.169, 6.862, -9.837], [-0.277, 6.204, -8.741], [-0.118, 2.107, -8.628], [-4.136, 10.34, -8.623], [-3.947, 6.218, -8.655], [-4.005, 2.116, -8.661], [-4.161, 4.174, -7.279], [-4.045, 8.269, -7.24], [-0.012, 0.015, -7.3], [-0.096, 4.192, -7.27], [-0.002, 8.28, -7.373], [-6.241, 4.159, -5.928], [2.077, 4.157, -5.96], [2.057, 8.29, -5.948], [-2.12, 4.153, -5.869], [-2.004, 8.315, -5.887], [-2.077, 10.385, -4.323], [-6.231, 6.231, -4.323], [2.077, 6.231, -4.323], [-2.077, 2.077, -4.323], [-2.077, 6.231, -4.323], [-4.154, 2.077, -2.726], [-4.154, 6.231, -2.726], [-4.154, 10.385, -2.726], [0.0, 2.077, -2.726], [0.0, 6.231, -2.726], [-4.154, 4.154, -1.363], [-4.154, 8.308, -1.363], [0.0, 0.0, -1.363], [0.0, 4.154, -1.363], [0.0, 8.308, -1.363], [-6.231, 4.154, 0.0], [2.077, 4.154, 0.0], [2.077, 8.308, 0.0], [-2.077, 4.154, 0.0], [-2.077, 8.308, 0.0], [-2.077, 10.385, 1.597], [-6.231, 6.231, 1.597], [2.077, 6.231, 1.597], [-2.077, 2.077, 1.597], [-2.077, 6.231, 1.597], [-4.154, 2.077, 3.195], [-4.154, 6.231, 3.195], [-4.154, 10.385, 3.195], [0.0, 2.077, 3.195], [0.0, 6.231, 3.195], [-4.154, 4.154, 4.557], [-4.154, 8.308, 4.557], [0.0, 0.0, 4.557], [0.0, 4.154, 4.557], [0.0, 8.308, 4.557], [-6.226, 4.161, 5.864], [2.088, 4.204, 5.939], [2.066, 8.337, 5.958], [-2.077, 4.093, 5.921], [-2.076, 8.303, 5.94], [-6.25, 6.228, 7.444], [-2.11, 6.168, 7.481], [-1.973, 10.432, 7.477], [2.11, 6.28, 7.583], [-2.118, 2.077, 7.633], [-0.062, 6.241, 9.111], [-4.007, 10.509, 9.115], [-4.22, 6.069, 9.1], [0.059, 1.929, 9.126], [-4.198, 2.263, 9.275], [-4.122, 8.265, 10.112], [0.093, 4.07, 10.29], [-0.366, 8.392, 10.437], [-7.586, 4.148, 10.691], [-4.904, 4.309, 10.879], [2.206, 4.927, 11.343], [-2.924, 7.381, 12.099], [-1.432, 3.257, 12.102], [1.38, 8.685, 12.195], [-1.545, 10.089, 12.348], [-4.314, 4.613, 13.025], [-4.268, 11.506, 13.202], [-7.03, 5.982, 13.236], [-3.592, 2.691, 13.196], [-5.694, 8.694, 13.249], [-6.406, 4.007, 13.272], [-0.728, 7.852, 13.212], [-0.124, 5.941, 13.271], [-0.636, 1.056, 13.243], [-2.18, 5.327, 13.261], [-3.762, 9.526, 13.29], [-5.092, 6.624, 13.291], [1.975, 6.565, 13.337], [0.643, 3.903, 13.344], [-3.578, 2.51, 15.253], [-0.825, 1.134, 15.302], [-3.566, 9.42, 15.314], [-0.818, 8.057, 15.303], [-2.213, 5.274, 15.333], [-4.275, 4.597, 15.399], [-4.959, 6.658, 15.333], [-6.342, 3.886, 15.345], [-4.271, 11.518, 15.414], [-0.128, 5.965, 15.419], [1.951, 6.678, 15.376], [0.554, 3.887, 15.378], [-7.052, 5.972, 15.437], [-1.501, 10.11, 15.427], [-5.664, 8.729, 15.437], [1.268, 8.754, 15.454], [-2.889, 7.358, 15.48], [-1.514, 3.198, 15.487], [0.576, 3.895, 17.56], [-4.974, 6.66, 17.548], [-2.201, 5.278, 17.553], [-0.811, 1.12, 17.557], [-6.352, 3.894, 17.529], [-3.587, 2.517, 17.561], [1.96, 6.659, 17.547], [-3.59, 9.442, 17.555], [-0.807, 8.049, 17.557], [1.261, 8.746, 17.491], [-4.271, 11.511, 17.518], [-1.5, 10.127, 17.49], [-0.125, 5.974, 17.528], [-5.661, 8.74, 17.524], [-2.888, 7.357, 17.495], [-1.513, 3.201, 17.505], [-7.044, 5.968, 17.53], [-4.274, 4.581, 17.505], [-7.043, 5.969, 19.668], [-4.277, 4.585, 19.671], [-1.505, 3.201, 19.684], [-4.272, 11.511, 19.673], [-1.505, 10.126, 19.671], [1.263, 8.742, 19.681], [-5.661, 8.738, 19.666], [-2.889, 7.358, 19.688], [-0.121, 5.973, 19.679], [1.955, 6.664, 19.678], [-3.58, 9.432, 19.673], [-0.814, 8.052, 19.665], [0.571, 3.892, 19.685], [-4.967, 6.662, 19.684], [-2.202, 5.278, 19.682], [-0.814, 1.126, 19.679], [-6.349, 3.895, 19.684], [-3.584, 2.511, 19.676], [-6.353, 3.883, 21.807], [-3.581, 2.508, 21.805], [-0.819, 1.113, 21.8], [-3.571, 9.433, 21.797], [-0.816, 8.05, 21.82], [1.958, 6.679, 21.792], [-4.953, 6.655, 21.789], [-2.201, 5.285, 21.814], [0.558, 3.896, 21.796], [-5.655, 8.736, 21.847], [-2.894, 7.35, 21.833], [-0.126, 5.966, 21.824], [-7.042, 5.967, 21.869], [-4.275, 4.589, 21.872], [-1.508, 3.2, 21.866], [-4.27, 11.516, 21.834], [-1.508, 10.132, 21.834], [1.272, 8.743, 21.832]]}}, {"contact_face": "(110)", "contact_strains_percent": [1.8, -4.0], "area_angstrom2": 51.8, "formula": "C28As25Ga11In12Ti36", "electron_barrier_eV": 0.16, "hole_barrier_eV": 0.36, "interface_energy_J_per_m2": 0.66, "k_mesh": [6, 4, 1], "largest_force_eV_per_angstrom": 0.035, "relaxation_settled": true, "thickest_mixed_layer_angstrom": 0.0, "contact_atoms": 64, "contact_atoms_over_3.6_angstrom_from_the_semiconductors": 41, "structure_from_the_learned_potential": {"lattice_angstrom": [[4.154, 4.154, 0.0], [-8.308, 4.154, 0.0], [-1.537, 0.183, 36.41]], "species": ["C", "C", "Ti", "Ti", "Ti", "C", "C", "Ti", "Ti", "Ti", "Ti", "Ti", "C", "C", "C", "C", "Ti", "Ti", "Ti", "Ti", "As", "As", "As", "In", "In", "In", "As", "As", "As", "Ga", "Ga", "Ga", "As", "As", "As", "In", "In", "In", "As", "As", "As", "Ga", "Ga", "Ga", "As", "As", "As", "In", "In", "In", "As", "As", "As", "Ga", "Ga", "Ga", "As", "As", "As", "In", "In", "In", "As", "As", "Ga", "Ga", "As", "As", "Ti", "Ti", "Ti", "Ti", "C", "C", "C", "C", "Ti", "Ti", "Ti", "Ti", "Ti", "Ti", "Ti", "Ti", "C", "C", "C", "C", "C", "C", "C", "C", "Ti", "Ti", "Ti", "Ti", "C", "C", "C", "C", "Ti", "Ti", "Ti", "Ti", "C", "C", "C", "C", "Ti", "Ti", "Ti", "Ti"], "cartesian_positions_angstrom": [[0.508, 4.99, -15.941], [-1.576, 2.909, -15.939], [-1.059, 6.551, -15.898], [-3.133, 4.474, -15.896], [-0.01, 1.354, -15.902], [-6.77, 3.944, -15.823], [-4.687, 6.029, -15.816], [2.065, 3.427, -15.893], [-2.611, 1.867, -14.565], [-0.531, 3.95, -14.548], [-5.723, 4.979, -14.386], [-3.666, 7.083, -14.366], [-2.089, 5.506, -14.282], [1.014, 2.406, -14.301], [-4.111, 3.375, -14.255], [3.058, 4.522, -14.25], [-2.959, 4.35, -12.867], [-0.911, 6.366, -12.891], [-0.124, 1.513, -12.898], [1.894, 3.595, -12.832], [-4.731, 5.964, -12.147], [-6.735, 3.997, -12.047], [-0.56, 3.893, -11.911], [-2.216, 1.612, -10.649], [-2.207, 6.032, -10.189], [2.048, 2.69, -9.956], [-4.115, 2.079, -8.794], [-0.175, 2.037, -8.733], [-4.165, 6.272, -8.495], [-4.131, 4.12, -7.282], [0.034, 0.083, -7.219], [-0.029, 4.133, -7.36], [-6.193, 4.152, -5.908], [2.049, 4.154, -5.943], [-2.057, 4.156, -5.934], [-2.077, 6.231, -4.323], [2.077, 2.077, -4.323], [-2.077, 2.077, -4.323], [0.0, 6.231, -2.726], [-4.154, 6.231, -2.726], [0.0, 2.077, -2.726], [-4.154, 4.154, -1.363], [0.0, 0.0, -1.363], [0.0, 4.154, -1.363], [-6.231, 4.154, 0.0], [2.077, 4.154, 0.0], [-2.077, 4.154, 0.0], [-2.077, 6.231, 1.597], [2.077, 2.077, 1.597], [-2.077, 2.077, 1.597], [0.0, 6.231, 3.195], [-4.154, 6.231, 3.195], [0.0, 2.077, 3.195], [-4.154, 4.154, 4.557], [0.0, 0.0, 4.557], [0.0, 4.154, 4.557], [-6.222, 4.077, 5.932], [2.068, 4.211, 5.93], [-2.077, 4.15, 5.912], [-6.23, 6.221, 7.396], [-2.64, 2.128, 7.532], [-1.51, 6.165, 7.547], [-3.954, 5.815, 8.943], [-0.197, 2.454, 8.938], [-7.173, 5.014, 10.157], [3.016, 3.261, 10.143], [-0.991, 5.258, 10.51], [-3.152, 3.014, 10.514], [-4.759, 4.722, 11.268], [0.609, 3.548, 11.269], [-1.429, 1.445, 11.286], [-2.72, 6.822, 11.284], [-0.487, 2.562, 12.692], [-3.666, 5.708, 12.692], [1.591, 4.639, 12.712], [-5.742, 3.63, 12.713], [-2.075, 4.136, 12.788], [0.001, 6.213, 12.824], [-5.196, 7.252, 12.95], [-7.266, 5.175, 12.95], [-4.671, 4.649, 14.31], [0.519, 3.623, 14.31], [-2.595, 6.726, 14.313], [-1.557, 1.546, 14.313], [-1.041, 5.169, 14.252], [-3.108, 3.099, 14.252], [-4.151, 8.288, 14.335], [-6.228, 6.211, 14.337], [1.562, 4.654, 15.853], [-5.71, 3.612, 15.853], [-0.514, 2.577, 15.854], [-3.633, 5.689, 15.855], [-5.189, 7.251, 15.914], [0.003, 6.213, 15.854], [-7.267, 5.174, 15.914], [-2.074, 4.136, 15.852], [-3.11, 3.095, 17.387], [-6.227, 6.209, 17.439], [-1.035, 5.171, 17.387], [-4.149, 8.287, 17.439], [-1.55, 1.538, 17.414], [-4.672, 4.656, 17.416], [0.526, 3.615, 17.416], [-2.595, 6.732, 17.415], [-3.633, 5.693, 18.977], [1.567, 4.649, 18.973], [-5.71, 3.615, 18.976], [-0.509, 2.572, 18.976], [-2.072, 4.136, 18.91], [-5.189, 7.251, 18.98], [0.005, 6.212, 18.904], [-7.264, 5.173, 18.98]]}, "structure_relaxed_in_r2scan": {"lattice_angstrom": [[4.154, 4.154, 0.0], [-8.308, 4.154, 0.0], [-1.546, 0.207, 36.381]], "species": ["C", "C", "Ti", "Ti", "Ti", "C", "C", "Ti", "Ti", "Ti", "Ti", "Ti", "C", "C", "C", "C", "Ti", "Ti", "Ti", "Ti", "As", "As", "As", "In", "In", "In", "As", "As", "As", "Ga", "Ga", "Ga", "As", "As", "As", "In", "In", "In", "As", "As", "As", "Ga", "Ga", "Ga", "As", "As", "As", "In", "In", "In", "As", "As", "As", "Ga", "Ga", "Ga", "As", "As", "As", "In", "In", "In", "As", "As", "Ga", "Ga", "As", "As", "Ti", "Ti", "Ti", "Ti", "C", "C", "C", "C", "Ti", "Ti", "Ti", "Ti", "Ti", "Ti", "Ti", "Ti", "C", "C", "C", "C", "C", "C", "C", "C", "Ti", "Ti", "Ti", "Ti", "C", "C", "C", "C", "Ti", "Ti", "Ti", "Ti", "C", "C", "C", "C", "Ti", "Ti", "Ti", "Ti"], "cartesian_positions_angstrom": [[0.517, 4.976, -15.944], [-1.574, 2.893, -15.944], [-1.067, 6.545, -15.912], [-3.144, 4.466, -15.914], [0.008, 1.319, -15.92], [-6.763, 3.924, -15.848], [-4.682, 6.01, -15.835], [2.079, 3.393, -15.916], [-2.61, 1.86, -14.569], [-0.523, 3.925, -14.572], [-5.718, 4.952, -14.385], [-3.666, 7.064, -14.377], [-2.067, 5.472, -14.28], [0.995, 2.406, -14.32], [-4.095, 3.354, -14.263], [3.055, 4.498, -14.277], [-2.939, 4.338, -12.842], [-0.907, 6.339, -12.87], [-0.142, 1.506, -12.904], [1.917, 3.566, -12.841], [-4.738, 5.945, -12.184], [-6.742, 3.98, -12.089], [-0.518, 3.88, -11.91], [-2.27, 1.651, -10.704], [-2.202, 6.015, -10.168], [2.029, 2.756, -9.953], [-4.113, 2.083, -8.759], [-0.19, 2.049, -8.728], [-4.183, 6.28, -8.495], [-4.147, 4.127, -7.284], [0.044, 0.092, -7.224], [-0.032, 4.128, -7.348], [-6.195, 4.155, -5.898], [2.056, 4.16, -5.937], [-2.072, 4.158, -5.928], [-2.077, 6.231, -4.323], [2.077, 2.077, -4.323], [-2.077, 2.077, -4.323], [0.0, 6.231, -2.726], [-4.154, 6.231, -2.726], [0.0, 2.077, -2.726], [-4.154, 4.154, -1.363], [0.0, 0.0, -1.363], [0.0, 4.154, -1.363], [-6.231, 4.154, 0.0], [2.077, 4.154, 0.0], [-2.077, 4.154, 0.0], [-2.077, 6.231, 1.597], [2.077, 2.077, 1.597], [-2.077, 2.077, 1.597], [0.0, 6.231, 3.195], [-4.154, 6.231, 3.195], [0.0, 2.077, 3.195], [-4.154, 4.154, 4.557], [0.0, 0.0, 4.557], [0.0, 4.154, 4.557], [-6.234, 4.059, 5.92], [2.08, 4.246, 5.922], [-2.076, 4.152, 5.93], [-6.228, 6.229, 7.344], [-2.681, 2.13, 7.563], [-1.469, 6.174, 7.56], [-4.006, 5.836, 8.929], [-0.145, 2.449, 8.932], [-7.16, 4.973, 10.102], [3.012, 3.306, 10.11], [-0.995, 5.242, 10.536], [-3.15, 3.047, 10.539], [-4.771, 4.74, 11.271], [0.621, 3.546, 11.268], [-1.438, 1.461, 11.275], [-2.711, 6.824, 11.277], [-0.468, 2.549, 12.689], [-3.678, 5.732, 12.689], [1.612, 4.626, 12.724], [-5.761, 3.657, 12.722], [-2.072, 4.141, 12.777], [0.004, 6.218, 12.808], [-5.196, 7.261, 12.972], [-7.259, 5.174, 12.971], [-4.653, 4.641, 14.33], [0.507, 3.642, 14.328], [-2.58, 6.718, 14.331], [-1.568, 1.564, 14.328], [-1.037, 5.18, 14.259], [-3.111, 3.103, 14.259], [-4.151, 8.294, 14.343], [-6.228, 6.217, 14.343], [1.562, 4.661, 15.847], [-5.709, 3.62, 15.85], [-0.515, 2.585, 15.849], [-3.633, 5.696, 15.85], [-5.187, 7.254, 15.924], [0.003, 6.219, 15.842], [-7.268, 5.18, 15.924], [-2.074, 4.142, 15.838], [-3.112, 3.103, 17.37], [-6.229, 6.215, 17.42], [-1.038, 5.178, 17.37], [-4.151, 8.293, 17.42], [-1.556, 1.544, 17.398], [-4.674, 4.658, 17.401], [0.522, 3.621, 17.398], [-2.594, 6.736, 17.401], [-3.634, 5.699, 18.952], [1.564, 4.655, 18.941], [-5.714, 3.625, 18.947], [-0.517, 2.581, 18.941], [-2.076, 4.142, 18.874], [-5.195, 7.256, 18.959], [0.004, 6.216, 18.874], [-7.267, 5.175, 18.956]]}}, {"contact_face": "(111)", "contact_strains_percent": [6.7, -0.3], "area_angstrom2": 103.5, "formula": "C60As42Ga22In21Ti72", "electron_barrier_eV": -0.22, "hole_barrier_eV": 0.74, "interface_energy_J_per_m2": 0.68, "rough_electron_barriers_at_the_semiconductors_upper_and_lower_faces_from_the_field_in_its_middle_eV": [0.14, -0.57], "depth_of_the_deepest_atom_whose_bonding_differs_from_the_bulks_angstrom": 4.5, "k_mesh": [4, 2, 1], "largest_force_eV_per_angstrom": 0.096, "relaxation_settled": true, "thickest_mixed_layer_angstrom": 0.0, "contact_atoms": 132, "contact_atoms_over_3.6_angstrom_from_the_semiconductors": 89, "structure_from_the_learned_potential": {"lattice_angstrom": [[4.154, 8.308, 0.0], [-8.308, 8.308, 0.0], [-2.774, 1.833, 34.781]], "species": ["Ti", "Ti", "Ti", "Ti", "Ti", "Ti", "Ti", "Ti", "Ti", "Ti", "Ti", "Ti", "C", "C", "C", "C", "C", "C", "C", "C", "C", "C", "C", "C", "Ti", "Ti", "Ti", "Ti", "Ti", "Ti", "Ti", "Ti", "Ti", "Ti", "Ti", "Ti", "As", "As", "As", "As", "As", "In", "In", "Ga", "Ga", "Ga", "Ga", "Ga", "Ga", "As", "As", "As", "As", "As", "As", "In", "In", "In", "In", "In", "In", "As", "As", "As", "As", "As", "As", "Ga", "Ga", "Ga", "Ga", "Ga", "Ga", "As", "As", "As", "As", "As", "As", "In", "In", "In", "In", "In", "In", "As", "As", "As", "As", "As", "As", "Ga", "Ga", "Ga", "Ga", "Ga", "Ga", "As", "As", "As", "As", "As", "As", "In", "In", "In", "In", "In", "In", "In", "Ga", "Ga", "Ga", "Ga", "As", "As", "As", "As", "As", "As", "As", "Ti", "Ti", "Ti", "Ti", "Ti", "Ti", "Ti", "Ti", "Ti", "Ti", "Ti", "Ti", "C", "C", "C", "C", "C", "C", "C", "C", "C", "C", "C", "C", "Ti", "Ti", "Ti", "Ti", "Ti", "Ti", "Ti", "Ti", "Ti", "Ti", "Ti", "Ti", "C", "C", "C", "C", "C", "C", "C", "C", "C", "C", "C", "C", "Ti", "Ti", "Ti", "Ti", "Ti", "Ti", "Ti", "Ti", "Ti", "Ti", "Ti", "Ti", "C", "C", "C", "C", "C", "C", "C", "C", "C", "C", "C", "C", "Ti", "Ti", "Ti", "Ti", "Ti", "Ti", "Ti", "Ti", "Ti", "Ti", "Ti", "Ti", "C", "C", "C", "C", "C", "C", "C", "C", "C", "C", "C", "C"], "cartesian_positions_angstrom": [[0.397, 7.062, -13.206], [-4.802, 15.374, -13.195], [-3.062, 12.593, -13.214], [-6.191, 12.609, -13.191], [-1.003, 4.282, -13.201], [-7.565, 9.829, -13.195], [1.774, 9.836, -13.203], [-1.348, 9.832, -13.2], [-4.453, 9.826, -13.19], [-2.731, 7.075, -13.215], [-4.113, 4.278, -13.214], [-5.836, 7.086, -13.204], [0.147, 10.746, -11.886], [-4.71, 13.524, -11.847], [0.499, 5.202, -11.844], [-2.948, 10.75, -11.84], [-0.908, 2.438, -11.835], [-6.086, 10.769, -11.791], [1.876, 7.968, -11.756], [-7.466, 8.011, -11.788], [-1.254, 7.995, -11.805], [-1.577, 13.477, -11.876], [-2.631, 5.16, -11.868], [-4.365, 8.009, -11.805], [-1.126, 6.144, -10.898], [-3.178, 14.457, -10.89], [-4.534, 11.677, -10.851], [0.584, 3.358, -10.836], [1.994, 6.145, -10.784], [0.262, 8.926, -10.846], [3.416, 8.942, -10.816], [-1.43, 11.659, -10.81], [-2.547, 3.344, -10.804], [-2.874, 8.926, -10.789], [-4.232, 6.123, -10.921], [-5.952, 8.977, -10.734], [-4.18, 10.238, -8.805], [0.013, 10.426, -8.813], [0.204, 1.929, -8.751], [0.25, 6.294, -8.681], [-4.512, 14.57, -8.673], [-2.676, 6.401, -8.558], [-5.748, 6.389, -8.543], [0.014, 12.466, -7.442], [-4.168, 8.398, -7.229], [-4.217, 12.389, -7.376], [-0.109, 0.003, -7.248], [0.079, 4.098, -7.34], [0.062, 8.403, -7.327], [-2.085, 12.465, -6.027], [-6.283, 8.291, -5.932], [2.094, 4.114, -5.934], [2.037, 8.344, -5.889], [-2.055, 4.147, -6.008], [-2.035, 8.32, -5.95], [-2.077, 10.385, -4.323], [-2.077, 14.54, -4.323], [-6.231, 10.385, -4.323], [2.077, 6.231, -4.323], [2.077, 10.385, -4.323], [-2.077, 6.231, -4.323], [0.0, 10.385, -2.726], [-4.154, 6.231, -2.726], [-4.154, 10.385, -2.726], [-4.154, 14.54, -2.726], [0.0, 2.077, -2.726], [0.0, 6.231, -2.726], [0.0, 12.462, -1.363], [-4.154, 8.308, -1.363], [-4.154, 12.462, -1.363], [0.0, 0.0, -1.363], [0.0, 4.154, -1.363], [0.0, 8.308, -1.363], [-2.077, 12.462, 0.0], [-6.231, 8.308, 0.0], [2.077, 4.154, 0.0], [2.077, 8.308, 0.0], [-2.077, 4.154, 0.0], [-2.077, 8.308, 0.0], [-2.077, 10.385, 1.597], [-2.077, 14.54, 1.597], [-6.231, 10.385, 1.597], [2.077, 6.231, 1.597], [2.077, 10.385, 1.597], [-2.077, 6.231, 1.597], [0.0, 10.385, 3.195], [-4.154, 6.231, 3.195], [-4.154, 10.385, 3.195], [-4.154, 14.54, 3.195], [0.0, 2.077, 3.195], [0.0, 6.231, 3.195], [0.0, 12.462, 4.557], [-4.154, 8.308, 4.557], [-4.154, 12.462, 4.557], [0.0, 0.0, 4.557], [0.0, 4.154, 4.557], [0.0, 8.308, 4.557], [-2.047, 12.475, 5.966], [-6.196, 8.322, 6.022], [2.041, 4.141, 5.915], [2.04, 8.243, 5.99], [-2.073, 3.968, 5.877], [-2.066, 8.335, 5.888], [1.384, 6.154, 7.482], [-2.06, 6.136, 7.311], [-5.609, 6.231, 7.55], [-2.256, 10.401, 7.577], [-5.945, 10.453, 7.617], [1.984, 10.193, 7.722], [-4.136, 11.66, 9.539], [-0.613, 6.287, 9.635], [-3.676, 6.128, 9.635], [-2.181, 3.509, 9.786], [-2.506, 8.844, 9.809], [-0.35, 0.827, 9.807], [0.78, 3.176, 9.796], [-0.845, 11.705, 9.862], [-2.812, 14.271, 9.864], [0.434, 8.826, 9.853], [2.453, 5.989, 9.91], [-5.281, 8.815, 9.925], [-4.345, 15.367, 11.773], [2.216, 9.79, 11.853], [-7.096, 9.803, 11.834], [-5.394, 7.052, 11.828], [-2.573, 12.567, 11.848], [0.844, 7.057, 11.835], [-5.79, 12.58, 11.858], [-0.888, 9.842, 11.882], [-0.563, 4.284, 11.866], [-3.66, 4.28, 11.896], [-2.266, 7.04, 11.901], [-4.009, 9.805, 11.935], [-4.242, 13.511, 12.864], [2.355, 7.968, 12.88], [-6.996, 7.956, 12.878], [-0.432, 2.43, 12.905], [0.955, 5.197, 12.904], [-5.268, 5.204, 12.913], [0.617, 10.744, 12.931], [-0.765, 7.971, 12.928], [-5.621, 10.741, 12.922], [-3.88, 7.956, 12.929], [-2.492, 10.749, 12.945], [-2.145, 5.208, 12.932], [-2.752, 14.428, 14.239], [-0.325, 0.577, 14.245], [2.45, 6.12, 14.244], [-4.136, 11.667, 14.256], [0.713, 8.888, 14.267], [1.054, 3.344, 14.259], [-3.787, 6.122, 14.263], [-2.052, 3.344, 14.267], [-0.666, 6.12, 14.261], [-2.395, 8.88, 14.277], [-5.522, 8.879, 14.268], [-1.014, 11.659, 14.274], [-2.275, 7.042, 15.449], [-0.544, 4.274, 15.443], [-7.127, 9.809, 15.433], [-5.398, 7.042, 15.437], [-3.659, 4.275, 15.446], [2.227, 9.808, 15.44], [-4.354, 15.351, 15.425], [-2.626, 12.588, 15.437], [-0.889, 9.811, 15.448], [0.845, 7.043, 15.436], [-5.74, 12.586, 15.433], [-4.012, 9.812, 15.439], [-1.125, 13.508, 16.696], [0.608, 10.737, 16.702], [2.338, 7.967, 16.691], [-4.24, 13.508, 16.69], [-2.512, 10.735, 16.697], [-0.777, 7.967, 16.704], [0.954, 5.198, 16.694], [-5.624, 10.735, 16.693], [-3.895, 7.968, 16.7], [-2.162, 5.199, 16.7], [-0.432, 2.427, 16.698], [-7.01, 7.965, 16.69], [-3.777, 6.122, 17.927], [-2.045, 3.349, 17.929], [-0.316, 0.581, 17.922], [-2.739, 14.43, 17.919], [-1.007, 11.657, 17.925], [0.725, 8.888, 17.929], [2.453, 6.122, 17.922], [-4.125, 11.657, 17.921], [-2.392, 8.889, 17.928], [-0.66, 6.122, 17.93], [1.068, 3.35, 17.923], [-5.508, 8.889, 17.922], [-2.622, 12.582, 19.144], [-0.889, 9.818, 19.157], [0.845, 7.046, 19.154], [-5.74, 12.584, 19.148], [-4.003, 9.813, 19.153], [-2.277, 7.046, 19.155], [-0.544, 4.28, 19.158], [-7.119, 9.813, 19.147], [-5.391, 7.049, 19.15], [-3.656, 4.276, 19.153], [2.226, 9.813, 19.154], [-4.351, 15.36, 19.148], [-1.119, 13.496, 20.396], [0.611, 10.735, 20.421], [2.338, 7.975, 20.417], [-4.241, 13.5, 20.392], [-2.506, 10.73, 20.413], [-0.776, 7.972, 20.422], [0.952, 5.194, 20.413], [-5.628, 10.735, 20.408], [-3.89, 7.972, 20.416], [-2.16, 5.194, 20.414], [-0.431, 2.432, 20.416], [-7.009, 7.976, 20.405]]}, "structure_relaxed_in_r2scan": {"lattice_angstrom": [[4.154, 8.308, 0.0], [-8.308, 8.308, 0.0], [-2.785, 1.811, 34.732]], "species": ["Ti", "Ti", "Ti", "Ti", "Ti", "Ti", "Ti", "Ti", "Ti", "Ti", "Ti", "Ti", "C", "C", "C", "C", "C", "C", "C", "C", "C", "C", "C", "C", "Ti", "Ti", "Ti", "Ti", "Ti", "Ti", "Ti", "Ti", "Ti", "Ti", "Ti", "Ti", "As", "As", "As", "As", "As", "In", "In", "Ga", "Ga", "Ga", "Ga", "Ga", "Ga", "As", "As", "As", "As", "As", "As", "In", "In", "In", "In", "In", "In", "As", "As", "As", "As", "As", "As", "Ga", "Ga", "Ga", "Ga", "Ga", "Ga", "As", "As", "As", "As", "As", "As", "In", "In", "In", "In", "In", "In", "As", "As", "As", "As", "As", "As", "Ga", "Ga", "Ga", "Ga", "Ga", "Ga", "As", "As", "As", "As", "As", "As", "In", "In", "In", "In", "In", "In", "In", "Ga", "Ga", "Ga", "Ga", "As", "As", "As", "As", "As", "As", "As", "Ti", "Ti", "Ti", "Ti", "Ti", "Ti", "Ti", "Ti", "Ti", "Ti", "Ti", "Ti", "C", "C", "C", "C", "C", "C", "C", "C", "C", "C", "C", "C", "Ti", "Ti", "Ti", "Ti", "Ti", "Ti", "Ti", "Ti", "Ti", "Ti", "Ti", "Ti", "C", "C", "C", "C", "C", "C", "C", "C", "C", "C", "C", "C", "Ti", "Ti", "Ti", "Ti", "Ti", "Ti", "Ti", "Ti", "Ti", "Ti", "Ti", "Ti", "C", "C", "C", "C", "C", "C", "C", "C", "C", "C", "C", "C", "Ti", "Ti", "Ti", "Ti", "Ti", "Ti", "Ti", "Ti", "Ti", "Ti", "Ti", "Ti", "C", "C", "C", "C", "C", "C", "C", "C", "C", "C", "C", "C"], "cartesian_positions_angstrom": [[0.394, 7.084, -13.2], [-4.796, 15.391, -13.2], [-3.075, 12.627, -13.218], [-6.194, 12.639, -13.193], [-0.999, 4.315, -13.209], [-7.568, 9.854, -13.201], [1.763, 9.867, -13.208], [-1.342, 9.855, -13.211], [-4.459, 9.858, -13.199], [-2.735, 7.097, -13.226], [-4.112, 4.302, -13.23], [-5.838, 7.111, -13.21], [0.147, 10.769, -11.891], [-4.693, 13.548, -11.852], [0.493, 5.232, -11.851], [-2.969, 10.788, -11.83], [-0.919, 2.477, -11.82], [-6.101, 10.795, -11.78], [1.87, 7.983, -11.739], [-7.477, 8.038, -11.78], [-1.254, 8.013, -11.78], [-1.569, 13.518, -11.895], [-2.635, 5.2, -11.89], [-4.363, 8.028, -11.785], [-1.126, 6.149, -10.88], [-3.168, 14.475, -10.884], [-4.554, 11.731, -10.827], [0.581, 3.41, -10.824], [1.996, 6.156, -10.786], [0.263, 8.975, -10.832], [3.419, 8.966, -10.809], [-1.442, 11.71, -10.832], [-2.549, 3.401, -10.811], [-2.878, 8.974, -10.793], [-4.222, 6.13, -10.932], [-5.961, 9.015, -10.726], [-4.148, 10.233, -8.798], [-0.005, 10.45, -8.796], [0.297, 1.882, -8.759], [0.267, 6.264, -8.683], [-4.524, 14.529, -8.671], [-2.676, 6.216, -8.559], [-5.753, 6.262, -8.567], [-0.001, 12.427, -7.347], [-4.166, 8.289, -7.304], [-4.242, 12.379, -7.384], [-0.095, -0.037, -7.262], [0.116, 4.083, -7.383], [0.053, 8.374, -7.351], [-2.114, 12.46, -6.0], [-6.277, 8.291, -5.934], [2.09, 4.116, -5.92], [2.037, 8.338, -5.897], [-2.018, 4.14, -5.999], [-2.043, 8.319, -5.96], [-2.077, 10.385, -4.323], [-2.077, 14.54, -4.323], [-6.231, 10.385, -4.323], [2.077, 6.231, -4.323], [2.077, 10.385, -4.323], [-2.077, 6.231, -4.323], [0.0, 10.385, -2.726], [-4.154, 6.231, -2.726], [-4.154, 10.385, -2.726], [-4.154, 14.54, -2.726], [0.0, 2.077, -2.726], [0.0, 6.231, -2.726], [0.0, 12.462, -1.363], [-4.154, 8.308, -1.363], [-4.154, 12.462, -1.363], [0.0, 0.0, -1.363], [0.0, 4.154, -1.363], [0.0, 8.308, -1.363], [-2.077, 12.462, 0.0], [-6.231, 8.308, 0.0], [2.077, 4.154, 0.0], [2.077, 8.308, 0.0], [-2.077, 4.154, 0.0], [-2.077, 8.308, 0.0], [-2.077, 10.385, 1.597], [-2.077, 14.54, 1.597], [-6.231, 10.385, 1.597], [2.077, 6.231, 1.597], [2.077, 10.385, 1.597], [-2.077, 6.231, 1.597], [0.0, 10.385, 3.195], [-4.154, 6.231, 3.195], [-4.154, 10.385, 3.195], [-4.154, 14.54, 3.195], [0.0, 2.077, 3.195], [0.0, 6.231, 3.195], [0.0, 12.462, 4.557], [-4.154, 8.308, 4.557], [-4.154, 12.462, 4.557], [0.0, 0.0, 4.557], [0.0, 4.154, 4.557], [0.0, 8.308, 4.557], [-2.044, 12.449, 5.973], [-6.2, 8.313, 6.017], [2.03, 4.159, 5.909], [2.04, 8.276, 5.997], [-2.077, 4.009, 5.834], [-2.069, 8.299, 5.861], [1.383, 6.176, 7.492], [-2.06, 6.127, 7.354], [-5.612, 6.208, 7.58], [-2.29, 10.331, 7.577], [-5.894, 10.459, 7.599], [1.99, 10.289, 7.694], [-4.145, 11.648, 9.561], [-0.603, 6.254, 9.686], [-3.644, 6.156, 9.669], [-2.171, 3.516, 9.788], [-2.5, 8.842, 9.82], [-0.373, 0.834, 9.851], [0.828, 3.212, 9.841], [-0.829, 11.641, 9.916], [-2.777, 14.296, 9.914], [0.405, 8.843, 9.865], [2.426, 6.011, 9.933], [-5.266, 8.834, 9.949], [-4.333, 15.341, 11.834], [2.222, 9.798, 11.896], [-7.096, 9.8, 11.867], [-5.377, 7.038, 11.864], [-2.567, 12.553, 11.864], [0.833, 7.059, 11.871], [-5.78, 12.577, 11.89], [-0.888, 9.831, 11.91], [-0.556, 4.274, 11.887], [-3.647, 4.28, 11.906], [-2.258, 7.029, 11.91], [-3.998, 9.792, 11.947], [-4.228, 13.508, 12.895], [2.356, 7.974, 12.902], [-6.981, 7.958, 12.9], [-0.422, 2.435, 12.93], [0.968, 5.192, 12.93], [-5.26, 5.196, 12.938], [0.623, 10.746, 12.948], [-0.766, 7.971, 12.949], [-5.614, 10.738, 12.934], [-3.866, 7.957, 12.944], [-2.484, 10.753, 12.964], [-2.132, 5.209, 12.947], [-2.734, 14.419, 14.273], [-0.312, 0.571, 14.284], [2.46, 6.12, 14.273], [-4.119, 11.662, 14.28], [0.726, 8.879, 14.302], [1.064, 3.349, 14.289], [-3.774, 6.115, 14.297], [-2.046, 3.347, 14.302], [-0.658, 6.118, 14.294], [-2.384, 8.88, 14.306], [-5.515, 8.877, 14.301], [-1.008, 11.659, 14.294], [-2.27, 7.045, 15.452], [-0.538, 4.273, 15.441], [-7.118, 9.808, 15.431], [-5.389, 7.043, 15.435], [-3.651, 4.277, 15.444], [2.233, 9.811, 15.438], [-4.348, 15.351, 15.424], [-2.62, 12.59, 15.44], [-0.884, 9.813, 15.448], [0.849, 7.046, 15.435], [-5.735, 12.587, 15.434], [-4.003, 9.814, 15.437], [-1.128, 13.506, 16.702], [0.606, 10.734, 16.711], [2.339, 7.964, 16.704], [-4.241, 13.505, 16.694], [-2.51, 10.735, 16.706], [-0.78, 7.966, 16.712], [0.958, 5.197, 16.701], [-5.628, 10.737, 16.701], [-3.896, 7.964, 16.709], [-2.161, 5.2, 16.708], [-0.433, 2.425, 16.705], [-7.012, 7.963, 16.702], [-3.777, 6.124, 17.914], [-2.047, 3.352, 17.916], [-0.317, 0.584, 17.908], [-2.741, 14.432, 17.906], [-1.009, 11.659, 17.912], [0.723, 8.892, 17.916], [2.45, 6.125, 17.908], [-4.126, 11.66, 17.907], [-2.393, 8.893, 17.914], [-0.664, 6.126, 17.916], [1.067, 3.352, 17.91], [-5.51, 8.894, 17.907], [-2.628, 12.586, 19.111], [-0.894, 9.817, 19.128], [0.836, 7.049, 19.122], [-5.742, 12.584, 19.117], [-4.011, 9.816, 19.119], [-2.28, 7.05, 19.124], [-0.55, 4.28, 19.124], [-7.126, 9.816, 19.117], [-5.398, 7.048, 19.119], [-3.662, 4.279, 19.121], [2.221, 9.817, 19.121], [-4.358, 15.36, 19.117], [-1.128, 13.499, 20.368], [0.599, 10.741, 20.4], [2.33, 7.981, 20.381], [-4.252, 13.502, 20.368], [-2.514, 10.734, 20.385], [-0.784, 7.978, 20.396], [0.942, 5.197, 20.386], [-5.638, 10.741, 20.386], [-3.899, 7.979, 20.385], [-2.169, 5.197, 20.388], [-0.442, 2.438, 20.395], [-7.015, 7.984, 20.365]]}}], "notes_on_the_results": {"notes": ["in cell 1 the two interfaces together are rich in the semiconductor's anions, as the search could choose among a face's endings and add atoms; a real contact with fewer to draw on could have another barrier", "at electron barriers under 0.17 eV the Fermi level is inside r²SCAN's own conduction band, whose electrons may hold the barrier up", "the search could add or remove atoms at the chemical potentials given, as if from a reservoir, and the interface energy includes what that gained; had the two crystals been their only source, with pure elements left over or the alloy's proportions shifted, the same cells would give 1.91 J/m², or less if those elements reacted in turn", "along (001) this ordered alloy is a stack of pure planes, and the search tried only three of each face's four endings, so which parent compound's layer meets the contact, and a surplus of up to a plane, may come from that limit or from only a slight preference", "the calculated gap is 0.2 to 0.4 eV narrower than the measured one"]}, "run_times": ["structure search with the learned potential PET-MAD, 6 runs (112 to 246 atoms): 535 to 980 s each on 16 vCPUs (AMD EPYC, Intel Xeon).", "r²SCAN relaxation in our DFT code, 3 runs (112 to 217 atoms): 116 to 402 s each on 16 vCPUs (AMD EPYC, Intel Xeon).", "r²SCAN single point in our DFT code (203 atoms): 847 s on 60 vCPUs (AMD EPYC).", "r²SCAN single point in our DFT code (112 atoms): 157 s on 16 vCPUs (AMD EPYC).", "r²SCAN single point in our DFT code (217 atoms): 260 s on 60 vCPUs (Intel Xeon)."]}